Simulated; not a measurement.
{"formula": "(NH4)2Cu3(PO3F)4", "space_group": "P2_1/c", "property": "a calculation that gave no result", "of": {"calculation": "magnetocrystalline anisotropy", "settings": {"functional": "r2SCAN", "self-consistent": false}}, "method": {"name": "magnetocrystalline anisotropy, for the crystal as relaxed in r²SCAN+U+rVV10 (U = 3 eV on Cu)", "program": "dft"}, "notes": ["The remaining notes are on the crystal's structure and ground state.", "In our tests on ten oxides and oxychlorides of divalent Cu, the gap in r²SCAN with a U missed measured ones by 0.4 eV on average, and was from 1.0 too narrow to 0.4 too wide.", "r²SCAN+U+rVV10 can choose the wrong magnetic order, or give one to a crystal that really has none."], "caution": "The crystal's structure or ground state is in some doubt; see the notes after the results.", "structure": {"cell": {"a": 7.699, "b": 9.467, "c": 9.076, "beta": 95.07}, "sites": [["N", "4e", 0.3737, 0.0409, 0.3225], ["H", "4e", 0.2892, 0.1116, 0.3646], ["H", "4e", 0.3156, 0.0045, 0.2221], ["H", "4e", 0.3827, 0.5428, 0.8944], ["H", "4e", 0.4914, 0.0859, 0.3053], ["Cu", "2a", 0, 0, 0], ["Cu", "4e", 0.117, 0.6411, 0.1802], ["P", "4e", 0.1098, 0.1906, 0.6171], ["P", "4e", 0.3241, 0.678, 0.4804], ["O", "4e", 0.0336, 0.1622, 0.1465], ["O", "4e", 0.057, 0.0806, 0.7219], ["O", "4e", 0.0924, 0.1579, 0.4528], ["O", "4e", 0.2267, 0.565, 0.5595], ["O", "4e", 0.2751, 0.6722, 0.0209], ["O", "4e", 0.3275, 0.6563, 0.3155], ["F", "4e", 0.3131, 0.2087, 0.651], ["F", "4e", 0.4839, 0.1565, 0.952]], "relaxed_in": "r²SCAN+U+rVV10 (U = 3 eV on Cu)", "starting_structure": "a measured one from the Crystallography Open Database"}, "ground_state": {"method": "r²SCAN+U+rVV10", "program": "dft", "energy_above_hull_meV_per_atom": 0, "magnetic_order": "antiferromagnetic"}, "notes_on_the_results": {"notes": ["The anisotropy is not settled, since second variation couldn't be solved, and self-consistent runs alone aren't made for an order of so low a symmetry. The finest k-mesh has 16 points, with a smearing of 0.05 eV.", "The remaining notes are on the crystal's structure and ground state.", "The lowest calculated mixture of competing phases rests on the fitted energy of Cu, with which that metal's compounds are usually off by 0.1 eV for each of its atoms, and seldom by over 0.3. Alloys and other metal-rich compounds of Cu are left out in r²SCAN+U+rVV10, and one of them might lower the mixture."]}, "run_times": {"this_calculation": ["r²SCAN single point with force-theorem magnetic anisotropy, stopped by an error (66 atoms, 16 k-points, spin-polarised): 2.5 min on 16 vCPUs (AMD EPYC).", "r²SCAN single point (66 atoms, 16 k-points, spin-polarised): 72 s on 16 vCPUs (Intel Xeon).", "pymatgen, Ewald sums of magnetic dipoles: 1 s on 4 vCPUs (AMD EPYC).", "Together these used 60 vCPU-minutes."]}}